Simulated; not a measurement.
{"formula": "BaMg2PtGe", "space_group": "I4mm", "property": "Bader charges", "method": {"name": "r²SCAN, with Bader's analysis of the density", "program": "our DFT code", "known_error": "In our tests on over 100 crystals, our DFT code's and VASP's mean charges of an element differed by 0.01 e in the median, and by about 0.3 e at most, in perchlorates, where our DFT code's match a calculation with all the electrons."}, "notes": ["A Bader charge is not an oxidation state: in a salt it's usually smaller, and in an alloy it also counts how the atoms share the space.", "Our own script averages the atoms' charges, and gives any maximum of the density on a bond between two like atoms of a non-metal or metalloid to those atoms.", "Electrons between the atoms, as in an electride, count as an atom's unless the density has a maximum there.", "The values leave out spin–orbit coupling."], "values": {"mean_charges_e": {"Ba": 1.24, "Mg": 1.49, "Pt": -2.28, "Ge": -1.94}, "mean_basin_volumes_Å3": {"Ba": 26.7, "Mg": 7.4, "Pt": 40.0, "Ge": 37.1}}, "structure": {"cell": {"a": 4.558, "c": 11.428}, "sites": [["Ba", "2a", 0, 0, 0], ["Mg", "4b", 0, 0.5, 0.2472], ["Pt", "2a", 0, 0, 0.3833], ["Ge", "2a", 0, 0, 0.6079]], "relaxed_in": "r²SCAN", "starting_structure": "a calculated one from the Open Quantum Materials Database"}, "ground_state": {"method": "r²SCAN", "program": "our DFT code", "energy_above_hull_meV_per_atom": 74, "magnetic_order": "none"}, "run_times": {"this_property": ["Our DFT code, r²SCAN single point with Bader charges (5 atoms, 864 k-points): 23 s on 4 vCPUs (AMD EPYC)."]}}